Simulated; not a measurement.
{"formula": "Cu3Se2F2", "space_group": "P2_1/c", "property": "altermagnetism and spin splitting", "method": {"name": "r²SCAN", "program": "dft", "known_error": "Its classing of a given order agreed with a second analysis for all 137 antiferromagnets in our tests, so it is as sure as the calculated order and structure."}, "notes": ["These values belong to the calculated collinear order, which may well not be the real one, and another order would have others.", "The remaining notes are on the crystal's structure and ground state.", "r²SCAN can give a metal moments that are too large, or that the real one lacks, and can choose the wrong order."], "caution": "The crystal's structure or ground state is in some doubt; see the notes after the results.", "structure": {"cell": {"a": 5.336, "b": 8.298, "c": 6.243, "beta": 120.39}, "sites": [["Cu", "2a", 0, 0, 0], ["Cu", "4e", 0.3269, 0.0784, 0.688], ["Se", "4e", 0.4179, 0.1611, 0.0814], ["F", "4e", 0.1304, 0.5095, 0.8533]], "relaxed_in": "r²SCAN", "starting_structure": "a calculated one from the Alexandria database"}, "values": {"is_altermagnet": false, "largest_spin_moment_within_a_sphere_μB": 0.46, "best_other_order_less_best_altermagnet_meV_per_magnetic_atom": -14}, "ground_state": {"method": "r²SCAN", "program": "dft", "energy_above_hull_meV_per_atom": 115, "magnetic_order": "antiferromagnetic"}, "notes_on_the_results": {"notes": ["In the calculated order, spins are opposed in all of the Cu1–Cu1 pairs at 5.19 Å and in all at 5.34 Å. An element's sites are numbered as they come in the structure. The real crystal's pattern can be another.", "It isn't an altermagnet, since a translation takes one spin's atoms to the other's, which makes the two spins' bands the same at every k-point. Of the orders that were searched, the best altermagnet lies 14 meV per magnetic atom higher. That compares the best order of each sort on the structure and k-points of the search's rougher runs, and so leaves out what each gains by relaxing.", "The remaining notes are on the crystal's structure and ground state.", "The ground state's bands, in r²SCAN, touch or overlap only slightly, and that functional can close a real gap."]}}